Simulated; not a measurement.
{"formula": "AgPd2AuO4", "space_group": "P2/m", "property": "Bader charges", "method": {"name": "r²SCAN, with Bader's analysis of the density", "program": "our DFT code", "known_error": "In our tests on over 100 crystals, our DFT code's and VASP's mean charges of an element differed by 0.01 e in the median, and by about 0.3 e at most, in perchlorates, where our DFT code's match a calculation with all the electrons."}, "notes": ["Sites are numbered by element in the order of the structure's list, and are given only where an element's atoms differ by 0.05 e or more.", "A Bader charge is not an oxidation state: in a salt it's usually smaller, and in an alloy it also counts how the atoms share the space.", "Our own script averages the atoms' charges, and gives any maximum of the density on a bond between two like atoms of a non-metal or metalloid to those atoms.", "Electrons between the atoms, as in an electride, count as an atom's unless the density has a maximum there.", "The values leave out spin–orbit coupling.", "The remaining notes are on the crystal's structure and ground state.", "r²SCAN puts Cu's and Ag's filled d levels too high, so such a compound's gap is typically 0.8 to 1.5 eV too narrow, and can close."], "structure": {"cell": {"a": 6.331, "b": 3.031, "c": 6.332, "beta": 119.63}, "sites": [["Ag", "1a", 0, 0, 0], ["Pd", "1f", 0, 0.5, 0.5], ["Pd", "1g", 0.5, 0, 0.5], ["Au", "1d", 0.5, 0, 0], ["O", "2m", 0.1467, 0, 0.7406], ["O", "2n", 0.2574, 0.5, 0.3986]], "relaxed_in": "r²SCAN", "starting_structure": "a calculated one, made by putting other elements into a structure from the Materials Project or the Crystallography Open Database and relaxing it with the learned potential PET-OMat"}, "values": {"mean_charges_e": {"Ag": 0.69, "Pd": 1.19, "Au": 0.46, "O": -0.88}, "charges_of_unlike_sites_e": {"Pd1": 1.45, "Pd2": 0.94}, "mean_basin_volumes_Å3": {"Ag": 17.2, "Pd": 13.1, "Au": 21.9, "O": 10.1}}, "ground_state": {"method": "r²SCAN", "program": "our DFT code", "energy_above_hull_meV_per_atom": 12, "magnetic_order": "none"}, "run_times": {"this_property": ["Our DFT code, r²SCAN single point with Bader charges (8 atoms, 768 k-points): 11 s on 16 vCPUs (AMD EPYC)."]}}